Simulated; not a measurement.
{"fragment": "Ta", "formula": "Ta", "covered_by": "I*, 4 in the cell, or 2.9 a nm²", "face": "Al₃Ta(110)", "about": "Part of a network of reactions for the thermal atomic layer deposition of Al3Ta on itself. The slab was cut from the crystal at rev-vdW-DF2's lattice (a = 3.846, c = 8.550 Å), and is 8.1 Å thick, with its lowest 57% of atoms held and Al outermost. In rev-vdW-DF2 it had the lowest surface energy of 23 endings of 9 low-index faces that aren't polar, each in its smallest cell, at chemical potentials midway between those of the film's equilibria with its two neighbouring solids. In rev-vdW-DF2's tests of this slab with Cl, CO and an adatom, a finer k-mesh than the energies' moved an energy of adsorption by up to 0.01 eV (0.7%), a wider cell (where the site was the same) by 0.01 eV (0.6%), and more held layers by 0.04 eV (2.3%), where the percentages are of those energies' mean size.", "method": "Plane-wave PAW DFT in our DFT code. rev-vdW-DF2 made the structures and vibrations, from starts that learned potentials proposed, and r²SCAN+rVV10, optB88-vdW and RPBE are single points on those structures. optB88-vdW is close kin to rev-vdW-DF2, so their agreement shows little. RPBE has no dispersion, so it binds large fragments too weakly, to the slab and to each other. A star marks what is adsorbed. Energies are electronic, with no zero-point energy unless they say so. PET-MAD ran with D3 dispersion. The slab is Al66Ta18, with its lowest 48 atoms held, in a cell of 1.40 nm² by 25 Å, with a dipole correction. Its k-mesh is 2×2 shifted for structures and 3×3 for energies, which are extrapolated from a Gaussian smearing of 0.2 eV. Each energy had a search for lower electronic states. rev-vdW-DF2's also tested for a magnet, and the other methods have spin only where it found one. In a bond or a structure the slab's atoms are marked (s) and the layer's (l), and z is from the slab's highest atom under the layer alone. Atoms count as bonded within 1.22 times the sum of their covalent radii plus 0.1 Å, and hollows of different stacking aren't told apart. Wavenumbers are with the slab held still, so by the reduced mass the stretch of a bond to one of its atoms is too low, by up to about half where that atom is much the lighter. The layer is held still too, so the stretch of a heavy atom's bond to one of its light atoms can be several times too low. The layer's copies are spectators, and whatever the equation names is added to them. Every structure has that same count, which stay whole on the slab but are arranged anew, and its energy is taken against the layer alone, as its own search arranged it, which needn't be the lowest way. What is added can squeeze the spectators into the rest of a small cell, which can cost more than on a wide face at this coverage. Only a metal atom that is added, bare or in a complex, may bond to spectators, and not if one of its ligands is their like. Any other bond to one counts as another species, and so as another step. Whether such a layer would form, or last at a process's temperature, isn't tested here.", "the_layer_alone_in_rev-vdW-DF2": {"copies_by_their_bonds": {"I to 2 Al": 4}}, "known_errors": ["Against 9 binding energies of H, O and small molecules on Ru, Rh and Ir, derived from measurements, the mean absolute error was 0.33 eV (29% of the mean size) in rev-vdW-DF2, 0.49 (43%) in r²SCAN+rVV10, 0.33 (29%) in optB88-vdW and 0.29 (25%) in RPBE. In rev-vdW-DF2, all of them were too strong. RPBE's error is mostly that of NH₃ and two alkanes, which it binds too weakly or not at all. In rev-vdW-DF2, 7 differences between them of over 0.2 eV (0.61 on average) were 25% off, and 100% had the right sign. So rev-vdW-DF2 missed our pass mark (0.2 eV and 25%, with differences under 50% off and 85% right in sign). Trends between faces are barely tested. No measured case had a halogen, a precursor or a large ligand, or was on Mo or a compound.", "That check is of clean faces. Among spectators only two values were checked, water's binding among O on Ru and CO's barrier to burning among O on Rh (with 0.44 of a layer, against the measured 0.5), and the mean absolute error was 0.18 eV (20% of the mean size) in rev-vdW-DF2, 0.33 (37%) in r²SCAN+rVV10, 0.18 (21%) in optB88-vdW and 0.27 (30%) in RPBE. These are too few for a pass.", "A lower arrangement may exist. A fragment that is no step's reactant has seldom had such a start.", "Of 161 random states and tops on covered faces, a search twice as long from another seed found one lower by over 0.1 eV for 29 (18%), by 1.12 eV at most, and only a higher one for 25. It found one for 1 of the 2 that had none.", "In 14 random cases with no spin in the narrower cells, VASP's r²SCAN+rVV10 gave the saddles' heights over their two ends within 0.008 eV of this program's on average (1.0% of their mean size), and 0.04 eV at worst."], "search": "The learned potential PET-MAD relaxed 68 starts, and then 32 changes to the lowest. Some were set aside, as a spectator rose out of contact with the slab (15 starts). Another learned potential relaxed the lowest again. DFT relaxed 5 of the proposed structures.", "reaction": "Ta(solid) → Ta*", "its_energy_eV": {"covered": {"rev-vdW-DF2": 0.84, "r²SCAN+rVV10": 0.86, "optB88-vdW": 0.82, "RPBE": 0.76, "range": "0.10 eV, 12% of their mean size (0.04 eV without RPBE)", "signs": "agree"}, "clean": {"rev-vdW-DF2": 2.2, "r²SCAN+rVV10": 2.41, "optB88-vdW": 2.14, "RPBE": 2.03}}, "rise_from_the_clean_face_eV": {"rev-vdW-DF2": -1.36, "r²SCAN+rVV10": -1.55, "optB88-vdW": -1.32, "RPBE": -1.27, "range": "0.28 eV, 20% of their mean size (0.23 eV without RPBE)", "signs": "agree"}, "in_rev-vdW-DF2": {"bonded": "Ta to 4 Al and 1 Ta; Ta to a spectator's I (×2)", "bonded_on_the_clean_face": "Ta to 6 Al and 1 Ta", "bonds_to_the_slab_Å": {"Ta1–Ta(s)": [2.65], "Ta1–Al(s)": [2.83, 2.84, 2.84, 2.85]}, "bader_charge_e": 0.4, "work_function_eV": {"the_layer_alone": 4.75, "with_it": 4.74}, "wavenumbers_cm-1": "95 124 157", "to_the_nearest_spectators_Å": ["Ta1–I(l) 2.73", "Ta1–I(l) 2.73", "Ta1–I(l) 6.08"], "structure_Å": "Ta1 0.00 0.00 1.23; Ta(s) 0.02 0.01 -1.42; Al(s) 1.39 -2.15 0.01; Al(s) -1.35 2.21 0.05; Al(s) -1.35 -2.16 0.01; Al(s) 1.37 2.19 0.04; I(l) 2.17 -0.42 2.83; I(l) -2.18 -0.50 2.80; I(l) -5.42 2.47 2.42"}, "notes_on_the_results": {"doubts": ["In rev-vdW-DF2 3 of 5 starts of Ta* didn't stay as they were. The lowest of those bonded to a spectator, or changed or pushed off one, 0.02 eV above the given state."]}, "run_times": ["a search for a fragment's layers with the learned potential PET-MAD (102 atoms): 1,970 s on 16 vCPUs (AMD EPYC).", "anneals by molecular dynamics, and relaxations with a learned potential, and not DFT (88 atoms): 87 s on one shared H100.", "relaxations with a learned potential, and not DFT, 2 runs (88 to 89 atoms): 1 s each on one shared H100.", "rev-vdW-DF2 relaxation of a slab in our DFT code, 9 runs (88 to 89 atoms): 58 to 284 s each on 16 vCPUs (AMD EPYC, Intel Xeon).", "rev-vdW-DF2 single point on a slab in our DFT code, with a search for lower electronic states, 3 runs (88 to 89 atoms): 101 to 539 s each on 16 vCPUs (AMD EPYC, Intel Xeon).", "a search for a fragment's poses with the learned potential PET-MAD (85 atoms): 87 s on 16 vCPUs (Intel Xeon).", "a search for a fragment's poses among spectators with the learned potential PET-MAD (89 atoms): 168 s on 16 vCPUs (Intel Xeon).", "r²SCAN+rVV10 single point on a slab in our DFT code, with a search for lower electronic states, 2 runs (88 to 89 atoms): 175 to 188 s each on 16 vCPUs (AMD EPYC).", "optB88-vdW single point on a slab in our DFT code, with a search for lower electronic states, 2 runs (88 to 89 atoms): 39 to 77 s each on 16 vCPUs (AMD EPYC).", "RPBE single point on a slab in our DFT code, with a search for lower electronic states, 2 runs (88 to 89 atoms): 51 to 53 s each on 16 vCPUs (AMD EPYC, Intel Xeon).", "rev-vdW-DF2 force constants of an adsorbate by finite differences in our DFT code (89 atoms): 88 s on 16 vCPUs (AMD EPYC)."]}